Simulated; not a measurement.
{"formula": "IrPTe", "space_group": "Pbca", "property": "point defect", "of": {"defect": "Se on P's site"}, "method": {"name": "r²SCAN supercell at one k-point, searched from several starting structures in PBEsol, corrected for its size, and set against HSE06's band edges", "program": "VASP 6.6.1, with our DFT code for the band edges and the permittivity, and pydefect 0.10.1 for the correction"}, "notes": ["Charges from +1 to −1 were calculated, in a supercell of 96 atoms whose images lie 12.2 Å apart. There, at one mean-value k-point, away from Γ, VASP relaxed ten defect structures with PBEsol, and then, with r²SCAN, the best at each charge that the defect held. A relaxation stops, often at its first step in the second functional, once it is predicted to gain under 4 meV more in the first or 8 meV in the second, and that gain is counted. One that runs out of steps may have up to 50 meV left. The size correction (after Kumagai and Oba) uses a static permittivity of 20 to 24 by axis.", "The remaining notes are on the crystal's structure and ground state.", "A real form can lie above another if it is made at high pressure or temperature. DFT can also misrank two forms, as r²SCAN puts rutile above anatase, and hcp Co above bcc."], "caution": "Some of these results are doubtful; see the notes after them.", "structure": {"cell": {"a": 6.069, "b": 6.089, "c": 12.305}, "sites": [["Ir", "8c", 0.0209, 0.174, 0.1418], ["P", "8c", 0.123, 0.5455, 0.1898], ["Te", "8c", 0.1197, 0.2112, 0.9271]], "relaxed_in": "r²SCAN", "starting_structure": "a calculated one from the Materials Project"}, "values": {"host_band_gap_eV": 1.53, "stable_charges": [1, 0], "further_charges_may_be_stable": true, "transition_levels": [{"charges": "+1/0", "above_valence_band_eV": 1.5, "below_conduction_band_eV": 0.03, "kind": "probably a shallow donor"}], "formation_energy_with_fermi_level_at_valence_band_top_eV": {"+1": -0.23, "0": 1.27}, "formation_energy_with_fermi_level_in_mid_gap_eV": 0.54, "growth_for_these_energies": {"favours_the_defect": "most", "chemical_potentials_from_elements_at_0_K_eV": {"Se": -0.68, "P": -0.89}, "in_equilibrium_with": ["the phases into which the crystal would decompose, in its place", "solid IrP₂ from the Materials Project", "solid IrPSe from our own calculations"]}, "unpaired_electrons": {"+1": 0, "0": 1}}, "ground_state": {"method": "r²SCAN", "program": "our DFT code", "energy_above_hull_meV_per_atom": 36, "magnetic_order": "none"}, "notes_on_the_results": {"notes": ["Aligned by the mean electrostatic potential, HSE06's valence-band top lies 0.38 eV below r²SCAN's, and its conduction-band bottom 0.10 eV above r²SCAN's, whose gap is 1.05 eV with the supercell's settings. These values leave out spin–orbit coupling, which hardly changes the ground state's gap. Unless it is said below, a deep level stays put while those edges move, so its depth changes by that edge's shift.", "At a charge of 0 the electron has a wide orbital made of the band's own states, so that electron's energy is counted from the conduction-band bottom, and moves with it from r²SCAN to HSE06.", "At a charge of +1, it has 3 Ir at 2.46 to 2.51 Å and 1 Te at 2.61 Å, where P had 3 Ir at 2.37 to 2.42 Å and 1 Te at 2.54 Å. At a charge of 0, with one unpaired electron and 39% of the atoms' spin on one Te and one Se, it has 3 Ir at 2.46 to 2.50 Å and 1 Te at 2.73 Å, where P had 3 Ir at 2.37 to 2.42 Å and 1 Te at 2.54 Å.", "These energies put the crystal 36 meV per atom above its competing phases of other formulas, so it is taken as level with them, which narrows the chemical potentials' range or fixes them.", "This method has missed carriers that trap themselves on low-spin Co in its oxides, so it may miss one on Ir here, and a level near a band edge may in truth be deeper. At a charge of −1 the extra electrons spread widely from each of the search's usual starting structures that settled in PBEsol, whose conduction band lies too low. So four distorted starting structures were relaxed again at a k-point where that band lies 0.33 eV higher. The lowest structure that kept those electrons localised wasn't the best at that charge back at the usual k-point. A DX centre isn't ruled out.", "With the Fermi level at the valence-band top, the formation energy is 2.98 eV at a charge of −1. By these runs that charge is never stable, and in a larger cell the defect may not keep it.", "With the Fermi level less than 0.23 eV above the valence-band top its energy is below zero, so it would form until it had pushed the Fermi level back.", "The level (+1/0) is probably shallow, since nearly all of its depth is the correction for the cell's size. Only the nearest neighbours are listed, so longer bonds may be left out.", "The remaining notes are on the crystal's structure and ground state.", "Another structure of this formula, one built by analogy with a form of IrAsTe, in space group P2_13, lies 28 meV per atom below the crystal.", "Without spin–orbit coupling, a narrow gap in r²SCAN of a compound of Sb, Te, Hg or Tl can be too wide as well as too narrow."], "on_the_method": {"known_error": "Twenty donors' levels were 0.15 eV from measured ones on average, but the seven deeper than 0.1 eV were 0.4 off and the worst 1.4; formation energies were 0.5 eV off for Schottky and Frenkel pairs, nearly all in halides, and a like calculation of neutral oxygen vacancies was 0.8 eV off."}}, "run_times": {"this_property": ["Our DFT code, r²SCAN single point (24 atoms, 24 k-points): 15 s on 4 vCPUs (AMD EPYC).", "Our DFT code, HSE06 single point with band energies (24 atoms, 75 k-points, bands at 4 k-points): 6.2 min on 32 vCPUs (AMD EPYC).", "Our DFT code, r²SCAN single point with band energies (24 atoms, 75 k-points, bands at 4 k-points): 10 s on 16 vCPUs (AMD EPYC).", "Our DFT code, r²SCAN DFPT Γ-point phonons, permittivity and Born charges with their ground state (24 atoms, 48 k-points, further k-points of its own for the field's response): 3.3 min on 16 vCPUs (AMD EPYC).", "pydefect, finite-size charge corrections, 11 runs: 2 s each on 4 vCPUs, summing to 22 s.", "Its runs, timed or not, include those on the perfect crystal, and any on an element, but not those behind its hull of competing phases."]}}